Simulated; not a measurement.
{"formula": "Sr(SCN)2", "space_group": "C2/c", "property": "Bader charges", "method": {"name": "r²SCAN, with Bader's analysis of the density", "program": "our DFT code", "known_error": "In our tests on over 100 crystals, our DFT code's and VASP's mean charges of an element differed by 0.01 e in the median, and by about 0.3 e at most, in perchlorates, where our DFT code's match a calculation with all the electrons."}, "notes": ["A Bader charge is not an oxidation state: in a salt it's usually smaller, and in an alloy it also counts how the atoms share the space.", "Our own script averages the atoms' charges, and gives any maximum of the density on a bond between two like atoms of a non-metal or metalloid to those atoms.", "The remaining notes are on the crystal's structure and ground state.", "The gap in r²SCAN is typically 20 to 30% too narrow, by our tests."], "values": {"mean_charges_e": {"Sr": 1.65, "C": 0.54, "N": -1.49, "S": 0.12}, "mean_basin_volumes_Å3": {"Sr": 18.4, "C": 10.3, "N": 19.0, "S": 28.8}}, "structure": {"cell": {"a": 10.012, "b": 6.613, "c": 8.127, "beta": 90.42}, "sites": [["Sr", "4e", 0, 0.095, 0.25], ["C", "8f", 0.1182, 0.3594, 0.8957], ["N", "8f", 0.0592, 0.2187, 0.9467], ["S", "8f", 0.2012, 0.4502, 0.3228]], "relaxed_in": "r²SCAN", "starting_structure": "a measured one from the Crystallography Open Database"}, "ground_state": {"method": "r²SCAN", "program": "our DFT code", "energy_above_hull_meV_per_atom": 144, "magnetic_order": "none"}, "run_times": {"this_property": ["Our DFT code, r²SCAN single point with Bader charges (14 atoms, 144 k-points): 23 s on 4 vCPUs (AMD EPYC)."]}}